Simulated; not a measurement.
{"formula": "C14H28Cu2O20", "space_group": "P-1", "property": "electric field gradients and quadrupole couplings", "method": {"name": "r²SCAN+rVV10", "program": "dft", "known_error": "In our tests on 74 crystals, none a known magnet or with a U, 83 quadrupole couplings lay typically 10% from the measured ones, but small ones can be far off, and in four salts with nearly degenerate d orbitals Fe's Mössbauer splittings were mostly 1.6 to 3 times too large."}, "notes": ["The gradients are for atoms at rest. Vzz is the tensor's principal value of largest size. A coupling is the size of eQVzz/h, for the isotope's tabulated quadrupole moment Q (Stone, IAEA, INDC(NDS)-0833, 2021). A site's number counts its element's sites in the structure's order.", "The gradients are those of the magnetic state, whose order, uneven filling of the orbitals or slight distortion can give a site a gradient or an asymmetry that the structure's symmetry forbids. Where it makes a site's atoms differ, the largest is given. An NQR line leaves out the hyperfine field of that order, which would split it.", "Our tests had no ²H. Where water or a CH₃, NH₃ or NH₄ group turns, a measured coupling is an average, and can be far smaller.", "The remaining notes are on the crystal's structure and ground state.", "r²SCAN binds monovalent Cu in oxides too weakly against divalent Cu and the metal, by about 0.1 eV for each Cu atom in our test against measurement. So it makes Cu₂O unstable against CuO and Cu, though the real one is stable.", "Without a U, the gap in r²SCAN+rVV10 of a compound with moments on an open d shell can be several times too narrow.", "r²SCAN+rVV10 can choose the wrong magnetic order, or give one to a crystal that really has none."], "caution": "Some of these results are doubtful; see the notes after them.", "values": {"sites": {"Cu": {"Vzz_1e21_V_per_m2": -17.2, "asymmetry": 0.44, "Vzz_axis": "at 88° to its shortest bond (to O)", "isotope": "63Cu", "quadrupole_coupling_size_MHz": 91.7, "highest_NQR_line_MHz": 47.3}, "H1": {"Vzz_1e21_V_per_m2": 4.2, "asymmetry": 0.09, "isotope": "2H", "quadrupole_coupling_size_MHz": 0.29, "highest_NQR_line_MHz": 0.225}, "H2": {"Vzz_1e21_V_per_m2": 3.05, "asymmetry": 0.13, "isotope": "2H", "quadrupole_coupling_size_MHz": 0.211, "highest_NQR_line_MHz": 0.165}, "H3": {"Vzz_1e21_V_per_m2": 3.37, "asymmetry": 0.12, "isotope": "2H", "quadrupole_coupling_size_MHz": 0.233, "highest_NQR_line_MHz": 0.182}, "H4": {"Vzz_1e21_V_per_m2": 3.08, "asymmetry": 0.11, "isotope": "2H", "quadrupole_coupling_size_MHz": 0.213, "highest_NQR_line_MHz": 0.165}, "H5": {"Vzz_1e21_V_per_m2": 3.83, "asymmetry": 0.09, "isotope": "2H", "quadrupole_coupling_size_MHz": 0.265, "highest_NQR_line_MHz": 0.204}, "H6": {"Vzz_1e21_V_per_m2": 3.56, "asymmetry": 0.13, "isotope": "2H", "quadrupole_coupling_size_MHz": 0.246, "highest_NQR_line_MHz": 0.192}, "H7": {"Vzz_1e21_V_per_m2": 2.81, "asymmetry": 0.07, "isotope": "2H", "quadrupole_coupling_size_MHz": 0.195, "highest_NQR_line_MHz": 0.149}, "H8": {"Vzz_1e21_V_per_m2": 3.83, "asymmetry": 0.13, "isotope": "2H", "quadrupole_coupling_size_MHz": 0.264, "highest_NQR_line_MHz": 0.207}, "H9": {"Vzz_1e21_V_per_m2": 2.77, "asymmetry": 0.04, "isotope": "2H", "quadrupole_coupling_size_MHz": 0.192, "highest_NQR_line_MHz": 0.146}, "H10": {"Vzz_1e21_V_per_m2": 2.51, "asymmetry": 0.15, "isotope": "2H", "quadrupole_coupling_size_MHz": 0.173, "highest_NQR_line_MHz": 0.137}, "H11": {"Vzz_1e21_V_per_m2": 4.07, "asymmetry": 0.11, "isotope": "2H", "quadrupole_coupling_size_MHz": 0.281, "highest_NQR_line_MHz": 0.219}, "H12": {"Vzz_1e21_V_per_m2": 3.16, "asymmetry": 0.16, "isotope": "2H", "quadrupole_coupling_size_MHz": 0.218, "highest_NQR_line_MHz": 0.173}, "H13": {"Vzz_1e21_V_per_m2": 2.63, "asymmetry": 0.18, "isotope": "2H", "quadrupole_coupling_size_MHz": 0.182, "highest_NQR_line_MHz": 0.145}, "H14": {"Vzz_1e21_V_per_m2": 3.17, "asymmetry": 0.12, "isotope": "2H", "quadrupole_coupling_size_MHz": 0.219, "highest_NQR_line_MHz": 0.171}, "C1": {"Vzz_1e21_V_per_m2": 2.36, "asymmetry": 0.12}, "C2": {"Vzz_1e21_V_per_m2": 2.37, "asymmetry": 0.53}, "C3": {"Vzz_1e21_V_per_m2": 3.76, "asymmetry": 0.4}, "C4": {"Vzz_1e21_V_per_m2": 2.41, "asymmetry": 0.51}, "C5": {"Vzz_1e21_V_per_m2": 3.68, "asymmetry": 0.27}, "C6": {"Vzz_1e21_V_per_m2": 2.95, "asymmetry": 0.04}, "C7": {"Vzz_1e21_V_per_m2": 3.33, "asymmetry": 0.14}, "O1": {"Vzz_1e21_V_per_m2": -12.7, "asymmetry": 0.61, "isotope": "17O", "quadrupole_coupling_size_MHz": 7.87, "highest_NQR_line_MHz": 2.22}, "O2": {"Vzz_1e21_V_per_m2": -13.1, "asymmetry": 0.87, "isotope": "17O", "quadrupole_coupling_size_MHz": 8.09, "highest_NQR_line_MHz": 2.18}, "O3": {"Vzz_1e21_V_per_m2": -12.3, "asymmetry": 0.55, "isotope": "17O", "quadrupole_coupling_size_MHz": 7.62, "highest_NQR_line_MHz": 2.17}, "O4": {"Vzz_1e21_V_per_m2": 9.98, "asymmetry": 0.67, "isotope": "17O", "quadrupole_coupling_size_MHz": 6.18, "highest_NQR_line_MHz": 1.73}, "O5": {"Vzz_1e21_V_per_m2": -13.4, "asymmetry": 0.64, "isotope": "17O", "quadrupole_coupling_size_MHz": 8.3, "highest_NQR_line_MHz": 2.33}, "O6": {"Vzz_1e21_V_per_m2": -12.3, "asymmetry": 0.66, "isotope": "17O", "quadrupole_coupling_size_MHz": 7.59, "highest_NQR_line_MHz": 2.12}, "O7": {"Vzz_1e21_V_per_m2": -11.7, "asymmetry": 0.69, "isotope": "17O", "quadrupole_coupling_size_MHz": 7.25, "highest_NQR_line_MHz": 2.02}, "O8": {"Vzz_1e21_V_per_m2": -14.4, "asymmetry": 0.72, "isotope": "17O", "quadrupole_coupling_size_MHz": 8.94, "highest_NQR_line_MHz": 2.48}, "O9": {"Vzz_1e21_V_per_m2": -14.4, "asymmetry": 0.74, "isotope": "17O", "quadrupole_coupling_size_MHz": 8.94, "highest_NQR_line_MHz": 2.47}, "O10": {"Vzz_1e21_V_per_m2": -13.4, "asymmetry": 0.5, "isotope": "17O", "quadrupole_coupling_size_MHz": 8.3, "highest_NQR_line_MHz": 2.38}}}, "structure": {"cell": {"a": 7.166, "b": 8.143, "c": 9.439, "alpha": 83.87, "beta": 79.03, "gamma": 76.42}, "sites": [["Cu", "2i", 0.2109, 0.2045, 0.4143], ["H", "2i", -0.0373, 0.6109, 0.9186], ["H", "2i", 0.0736, 0.7248, 0.7169], ["H", "2i", 0.0886, 0.8919, 0.6164], ["H", "2i", 0.1034, 0.4938, 0.8058], ["H", "2i", 0.2105, 0.4931, 0.2719], ["H", "2i", 0.3107, 0.6398, 0.8959], ["H", "2i", 0.3469, 0.2575, 0.8649], ["H", "2i", 0.3882, 0.6719, 0.0303], ["H", "2i", 0.409, 0.113, 0.1005], ["H", "2i", 0.3806, 0.3609, 0.1839], ["H", "2i", 0.3429, 0.4696, 0.6151], ["H", "2i", 0.464, 0.58, 0.3202], ["H", "2i", 0.4845, 0.6919, 0.5875], ["H", "2i", 0.4694, 0.8485, 0.4678], ["C", "2i", 0.0178, 0.9588, 0.069], ["C", "2i", 0.1092, 0.1446, 0.8572], ["C", "2i", 0.1137, 0.2109, 0.7031], ["C", "2i", 0.1788, 0.983, 0.126], ["C", "2i", 0.2649, 0.8718, 0.2458], ["C", "2i", 0.2527, 0.1764, 0.9222], ["C", "2i", 0.287, 0.0957, 0.0561], ["O", "2i", 0.0534, 0.7817, 0.6213], ["O", "2i", 0.0956, 0.5864, 0.8679], ["O", "2i", 0.1166, 0.363, 0.6696], ["O", "2i", 0.132, 0.1027, 0.6099], ["O", "2i", 0.2501, 0.3751, 0.2486], ["O", "2i", 0.2912, 0.7139, 0.2363], ["O", "2i", 0.3222, 0.9397, 0.3383], ["O", "2i", 0.4156, 0.6789, 0.9251], ["O", "2i", 0.4313, 0.5159, 0.6566], ["O", "2i", 0.4725, 0.2001, 0.4461]], "relaxed_in": "r²SCAN+rVV10", "starting_structure": "a measured one from the Crystallography Open Database"}, "ground_state": {"method": "r²SCAN+rVV10", "program": "dft", "energy_above_hull_meV_per_atom": 99, "magnetic_order": "ferromagnetic", "kind_of_order_is_decided_in_this_method": false}, "notes_on_the_results": {"notes": ["By Löwdin's projections, Cu's d orbitals hold 9.25 electrons, and dxy + dx²−y² − (dxz + dyz)/2 − dz² is −0.66, with z along the axis of Vzz. These counts move charge from anions to cations, so they compare only between sites with like neighbours, and to about 0.03 electron. A positive imbalance makes Vzz more positive, but uneven p orbitals, which aren't counted, often outweigh it.", "Where the asymmetry is near 1, Vzz's sign and axis say little.", "The remaining notes are on the crystal's structure and ground state.", "The crystal's relaxation moved far from the starting structure.", "Its volume ends 11% smaller than in the measured structure from which it began. The calculation leaves out thermal and zero-point expansion.", "The magnetic order is undecided, since the lowest states are too close to rank with confidence.", "The gap depends on the order: in r²SCAN+rVV10 and on the same k-points, another state, with opposed spins and no net moment, has a gap that is 0.09 eV wider."]}, "run_times": {"this_property": ["r²SCAN+rVV10 single point with electric field gradients (64 atoms, 80 k-points, spin-polarised): 87 s on 16 vCPUs (AMD EPYC).", "r²SCAN+rVV10 single point (64 atoms, 80 k-points, spin-polarised): 2.0 min on 16 vCPUs (AMD EPYC).", "Together these used 56 vCPU-minutes."]}}